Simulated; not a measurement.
{"step": "Pt(CH3)2(cod)* + O* → Pt(CH2)(CH3)(cod)* + OH*", "abbreviations": {"cod": "1,5-cyclooctadiene, C8H12"}, "face": "Pt(111)", "about": "Part of a network of reactions for the thermal atomic layer deposition of Pt on itself. The slab was cut from the crystal at rev-vdW-DF2's lattice (a = 3.954 Å), and is 6.8 Å thick, with its lowest 50% of atoms held. In rev-vdW-DF2's tests of this slab with Cl, CO and an adatom, a finer k-mesh than the energies' moved an energy of adsorption by up to 0.02 eV (1.5%), a wider cell (where the site was the same) by 0.03 eV (1.7%), and more held layers by 0.04 eV (2.7%), where the percentages are of those energies' mean size.", "method": "Plane-wave PAW DFT in our DFT code. rev-vdW-DF2 made the structures and vibrations, from starts that learned potentials proposed, and r²SCAN+rVV10, optB88-vdW and RPBE are single points on those structures. optB88-vdW is close kin to rev-vdW-DF2, so their agreement shows little, and RPBE has no dispersion, so it binds large fragments too weakly. A star marks what is adsorbed. Each fragment is alone in its cell on a clean face, where a film that grows is crowded and rough. Energies are electronic, with no zero-point energy unless they say so. The slab is Pt100, with its lowest 50 atoms held, in a cell of 1.69 nm² by 25 Å, with a dipole correction. Its k-mesh is 2×2 shifted for structures and 2×2 shifted for energies, which are extrapolated from a Gaussian smearing of 0.2 eV. Each energy had a search for lower electronic states. rev-vdW-DF2's also tested for a magnet, and the other methods have spin only where it found one. Wavenumbers are with the slab held still, so by the reduced mass the stretch of a bond to one of its atoms is too low, by up to about half where that atom is much the lighter. Reactants and products are each at their lowest found, and apart, from runs that aren't among those timed here. For a metal complex that any cycle doses, a whole silane, H2, O2, O3 and N2O, that is only among the forms in which it lands from the gas. Atoms count as bonded within 1.22 times the sum of their covalent radii plus 0.1 Å, and hollows of different stacking aren't told apart.", "search": "The learned potential PET-MAD began 18 scans and 40 guesses with the bonds half made, and refined the lowest, which it also tried at 24 other places. Another learned potential climbed from 32 copies of the lowest tops. DFT tried 2 of the lowest paths, and a lower one may exist. Moves between sites and conformers are taken to be faster than the step. One calculator jumped between all these structures, which is the likely cause of any warning on its trajectory's energy.", "known_errors": ["Against 15 barriers of small molecules on Ru, Rh, Ir and NiAl, derived from measurements (three are those of functionals that match molecular beams, one of them RPBE), the mean absolute error was 0.41 eV (46% of the mean size) in rev-vdW-DF2, 0.50 (55%) in r²SCAN+rVV10, 0.35 (39%) in optB88-vdW and 0.16 (18%) in RPBE. On average rev-vdW-DF2 put the 7 from the gas 0.56 eV (77%) too low, the 5 splittings on the surface 0.29 eV (31%) too low and the 3 recombinations 0.28 eV (22%) too high. In rev-vdW-DF2, 29 differences between them of over 0.2 eV (0.87 on average) were 58% off, and 86% had the right sign. So rev-vdW-DF2 missed our pass mark (0.2 eV and 25%, with differences under 50% off and 85% right in sign). RPBE met it. Trends between faces are barely tested. No measured case had a halogen, a precursor or a large ligand, or was on Mo or a silicide.", "In all 26 whole reactions that were checked against tabulated enthalpies (of metal halides, carbonyls and RuO₄), all four methods put the way from the gaseous precursor to the film too far uphill, by a mean 1.6 to 1.9 eV a molecule (47% to 57% of the mean size). Their spread doesn't show this error, and how it's shared among the steps is unknown.", "A random 162 steps were searched again on PET-MAD alone, about three times as hard and from another seed. In rev-vdW-DF2 its top was over 0.1 eV lower (about 14% of a typical barrier) in 24, and that much higher in 11. Only 10 of the lower ones were converged saddles that lead to the products, and those were at most 0.5 eV lower.", "As a test of the program alone, VASP made r²SCAN+rVV10 single points on the same structures for 1099 steps of smaller fragments without spin. Its barriers differed from our DFT code's by a mean 0.004 eV (0.6% of their mean size), and by at most 0.03."], "outcome": "The top is a saddle that was converged on DFT's forces, with a negative curvature along its mode. DFT relaxations from its two sides gave the structures before and after it. Those could stop at 0.05 eV/Å, so either may be a shelf and no true minimum.", "reaction_energy_eV": {"rev-vdW-DF2": -0.13, "r²SCAN+rVV10": -0.21, "optB88-vdW": -0.05, "RPBE": 0.01, "range": "0.22 eV, of values near zero (0.16 eV without RPBE)", "signs": "too near zero to tell"}, "in_rev-vdW-DF2": {"apart": {"Pt(CH3)2(cod)*": "Pt to 3 Pt; C to 1 Pt (×2)", "O*": "O to 3 Pt", "Pt(CH2)(CH3)(cod)*": "Pt to 3 Pt; C to 1 Pt (×4)", "OH*": "O to 2 Pt"}, "along_the_path": {"before": {"eV_against_the_top_on_the_structures_mesh": -0.54, "parting_C2–H3_Å": 1.09, "forming_H3–O30_Å": 2.21, "bonded": "Pt to 2 Pt; O to 3 Pt"}, "top": {"eV_against_the_top_on_the_structures_mesh": 0.0, "parting_C2–H3_Å": 1.31, "forming_H3–O30_Å": 1.58, "bonded": "Pt to 2 Pt; C to 1 Pt; H to 1 Pt; O to 2 Pt"}, "after": {"eV_against_the_top_on_the_structures_mesh": -1.21, "parting_C2–H3_Å": 2.24, "forming_H3–O30_Å": 0.98, "bonded": "Pt to 2 Pt; C to 1 Pt; O to 2 Pt"}}, "at_the_top": {"bonds_to_the_slab_Å": {"Pt1–Pt(s)": [2.68, 2.81], "C2–Pt(s)": [2.21], "H3–Pt(s)": [1.8], "O30–Pt(s)": [2.01, 2.02]}, "own_bonds_Å": {"Pt1–C2": 2.07, "C2–H3": 1.31, "Pt1–C6": 2.17, "Pt1–C10": 2.4, "Pt1–C12": 2.5, "C10–C12": 1.37, "C12–C14": 1.51, "C14–C17": 1.54, "Pt1–C20": 2.25, "C17–C20": 1.5, "Pt1–C22": 2.23, "C20–C22": 1.41, "C22–C24": 1.52, "C10–C27": 1.51, "C24–C27": 1.54}, "bader_charge_e": -0.09, "bader_charges_e": {"Pt1": 0.37, "C2": -0.27, "C6": -0.1, "C10": -0.06, "C12": -0.08, "C14": 0.05, "C17": 0.04, "C20": -0.06, "C22": -0.06, "C24": 0.05, "C27": 0.06, "O30": -0.76}, "work_function_eV": {"clean": 5.94, "with_it": 4.49}, "d_band_centre_of_the_bonded_atoms_when_clean_eV": -2.17, "largest_move_of_a_slab_atom_Å": 0.22, "wavenumbers_cm-1": "646i 43 48 68 86 94 105 126 168 184 190 202 221 247 265 272 284 311 341 372 381 434 442 451 478 523 536 547 668 678 741 759 774 781 814 822 827 832 847 852 877 881 958 969 976 993 1006 1053 1088 1130 1147 1166 1168 1180 1202 1220 1236 1248 1285 1294 1322 1330 1347 1366 1398 1399 1417 1432 1437 1460 1463 1491 1552 2776 2887 2898 2922 2924 2935 2958 2960 2971 2987 2994 3007 3028 3036 3052 3067 3080"}}, "notes": ["Whatever has over nine atoms other than H is in a wider cell than the rest. Each energy is taken against its own cell's clean slab."], "doubts": ["Some of these results are doubtful; see the notes after them."], "notes_on_the_results": {"doubts": ["Pt(CH2)(CH3)(cod)* has a ring that lies on the slab, and holds its Pt by only one carbon, so it's well on the way to splitting."]}, "run_times": ["a search for a fragment's poses with the learned potential PET-MAD (129 atoms): 2,549 s on 16 vCPUs (AMD EPYC).", "a search for a step's saddles with the learned potential PET-MAD (130 atoms): 2,797 s on 16 vCPUs (Intel Xeon).", "rev-vdW-DF2 search for a saddle and its ends in our DFT code, with the learned potential PET-MAD choosing the steps, 2 runs (130 atoms): 2,329 to 6,934 s each on 16 vCPUs (AMD EPYC).", "rev-vdW-DF2 relaxation of a slab in our DFT code (100 atoms): 124 s on 16 vCPUs (Intel Xeon).", "rev-vdW-DF2 single point on a slab in our DFT code, with a search for lower electronic states, 3 runs (100 to 130 atoms): 39 to 2,093 s each on 16 vCPUs (AMD EPYC, Intel Xeon).", "r²SCAN+rVV10 single point on a slab in our DFT code, with a search for lower electronic states, 2 runs (100 to 130 atoms): 258 to 1,046 s each on 16 vCPUs (AMD EPYC, Intel Xeon).", "optB88-vdW single point on a slab in our DFT code, with a search for lower electronic states, 2 runs (100 to 130 atoms): 83 to 124 s each on 16 vCPUs (AMD EPYC).", "RPBE single point on a slab in our DFT code, with a search for lower electronic states, 2 runs (100 to 130 atoms): 70 to 174 s each on 16 vCPUs (AMD EPYC, Intel Xeon).", "searches for saddles and their ends with a learned potential, and not DFT (130 atoms): 28 s on one shared H100.", "rev-vdW-DF2 force constants of an adsorbate by finite differences in our DFT code, 5 runs (130 atoms): 1,670 to 3,481 s each on 16 vCPUs (AMD EPYC, Intel Xeon)."]}